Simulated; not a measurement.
{"formula": "CsAlBP2O8(OH)", "space_group": "P2_1/c", "property": "lattice thermal conductivity", "of": {"temperature_K": 600}, "method": {"name": "the phonons' Boltzmann equation with three-phonon, four-phonon and isotope scattering, and wave-like tunnelling between branches, on forces from r²SCAN", "program": "The DFT code, phono3py 4.13 and FourPhonon 1.3, with our own scripts for the force constants", "known_error": "In our tests near 300 K, some in PBEsol, crystals that were too anharmonic for this method or had imaginary modes came out at 0.3 to 4 times the measured value."}, "notes": ["Wavevectors q are in the reciprocal axes of the conventional cell.", "The remaining notes are on the crystal's structure and ground state.", "The gap in r²SCAN is typically 20 to 30% too narrow, by our tests."], "caution": "Some of these results are doubtful; see the notes after them.", "structure": {"cell": {"a": 9.284, "b": 8.726, "c": 9.499, "beta": 104.72}, "sites": [["Cs", "4e", 0.1946, 0.382, 0.0569], ["Al", "4e", 0.1969, 0.6537, 0.4288], ["H", "4e", 0.3938, 0.0504, 0.0027], ["B", "4e", 0.343, 0.0336, 0.2021], ["P", "4e", 0.0707, 0.5727, 0.7012], ["P", "4e", 0.411, 0.7275, 0.2193], ["O", "4e", 0.0744, 0.5116, 0.3079], ["O", "4e", 0.0763, 0.654, 0.561], ["O", "4e", 0.0956, 0.6809, 0.831], ["O", "4e", 0.1999, 0.05, 0.2366], ["O", "4e", 0.3101, 0.0242, 0.0405], ["O", "4e", 0.3368, 0.6328, 0.315], ["O", "4e", 0.3345, 0.7173, 0.059], ["O", "4e", 0.4248, 0.1731, 0.2559], ["O", "4e", 0.4281, 0.6016, 0.7697]], "relaxed_in": "r²SCAN", "starting_structure": "a measured one from the Crystallography Open Database"}, "values": {"conductivity_W_per_m_K": null}, "ground_state": {"method": "r²SCAN", "program": "dft", "energy_above_hull_meV_per_atom": 0, "magnetic_order": "none"}, "notes_on_the_results": {"notes": ["The conductivity isn't settled, since the calculation gives its phonons a mean width of 34.0% of their frequencies, counting none as over 100%, which is too wide for the method, whose limit is 8%. That width may be the method's error, since the crystal has stiff bonds, with phonons up to 3804 cm⁻¹, and where such bonds swing, as in a molecular ion, this method can overstate four-phonon scattering. Without four-phonon scattering, whose calculated rates are unsure once they are so high, the mean width would be 3.0%. The fitted force constants give no imaginary phonon.", "The solution itself came to 1.43 W/(m K), as a mean over directions. That and the figures below may be far off, and count as no values. In our tests, crystals that were too anharmonic mostly came out at 0.4 to 0.9 times their measured conductivities, but CuI at 4 times. The force constants were fitted to the forces in 70 randomly displaced supercells, with Born charges found by perturbation theory with r²SCAN.", "By direction, the solution came to 1.63 W/(m K) along a, 1.41 along b and 1.28 along c.", "The heat capacity is 2.74 MJ/(m³ K). In displacements as large as classical thermal motion's, the cubic forces are 18% of the harmonic ones. The strongest bonds set that figure, which says little of a loosely held atom. Over all the modes, most of which carry little heat, the phonons' widths are on average 34.0% of their frequencies, and would be 3.0% without four-phonon scattering. Four-phonon collisions make 54% of the scattering of those that carry the heat.", "Half of the heat is carried by phonons below 48 cm⁻¹, and nine tenths below 186, in a spectrum that reaches 3804 and whose widest gap runs from 1247 to 3801. Half is carried by free paths of over 3.6 nm, in modes that hold 0.57% of the heat capacity. Half is carried by phonons that are faster than 2.2 km/s, and half by those that live longer than 1.8 ps. These medians follow whichever modes still carry the heat, so more scattering can raise them.", "By frequency, in steps of 50 cm⁻¹ from zero, the shares of the heat are 53, 18, 12, 9, 2 and 2%, with 4% above 300. By branch, counted from the lowest at each wavevector, the first 6 carry 23, 23, 9, 0, 1 and 0%, and the other 174 together 44%.", "These are the 8 modes with the largest shares of the heat on this mesh of 45 wavevectors, each with its number of equivalent wavevectors, its frequency, speed and lifetime, and their joint share: branch 2 at q = (0, 1/5, 0), ×2, 34 cm⁻¹, 3.7 km/s, 9.3 ps, 9.8%; branch 3 at q = (0, 1/5, 0), ×2, 35 cm⁻¹, 4.3 km/s, 5.6 ps, 7.8%; branch 1 at q = (0, 1/5, 0), ×2, 22 cm⁻¹, 2.9 km/s, 9.1 ps, 5.7%; branch 1 at q = (1/3, 1/5, 0), ×4, 41 cm⁻¹, 2.1 km/s, 4.1 ps, 4.4%; branch 2 at q = (0, 0, 1/3), ×2, 38 cm⁻¹, 2.5 km/s, 4.4 ps, 4.1%; branch 1 at q = (0, 0, 1/3), ×2, 38 cm⁻¹, 2.8 km/s, 2.7 ps, 3.0%; branch 1 at q = (1/3, 0, 0), ×2, 36 cm⁻¹, 2.1 km/s, 4.3 ps, 3.0%; branch 2 at q = (1/3, 1/5, 0), ×4, 44 cm⁻¹, 2.5 km/s, 1.7 ps, 2.6%. The modes nearest Γ also stand for the longer waves that the mesh misses, so their shares, and those of the lowest frequencies, depend on the mesh. The four-phonon rates are sampled at random, so the lifetime and share of a mode that is scattered mostly that way can be far off.", "It would be 45% higher without four-phonon scattering, the same with one isotope of each element, and the same by relaxation times. Tunnelling between modes gives 75% of it, or 1.1 W/(m K), which is left out of the shares of the heat above. Our own correction for the longest sound waves, which phono3py's mesh samples poorly, gives 3% of the conductivity. In grains of 100 nm, whose walls scatter every phonon, it is 1.41 W/(m K), or 99% as much. That includes 1.1 W/(m K) of tunnelling, which was calculated again with the walls' scattering added to the modes' widths. Of the heat in those grains, tunnelling aside, half is carried below 53 cm⁻¹ and nine tenths below 190, and the lowest three branches carry 51%. With tunnelling, the conductivity within such a grain is 1.62 W/(m K) along a, 1.35 along b and 1.27 along c. Tunnelling isn't calculated again for the mean values without four-phonon scattering and with one isotope of each element, but is held at 1.1 W/(m K).", "By the fitted force constants, the lowest optical mode at Γ is 58 cm⁻¹, moving the atoms mostly along a, with 98% of its kinetic energy on Cs; and the lowest mode of the waves that double the cell, at q = (1/2, 0, 0), is 43 cm⁻¹, moving the atoms mostly along c, with 58% of its kinetic energy on Cs and 28% on O. A mode can be low because its atoms are heavy, so these shares needn't show which atom is held most loosely.", "At 600 K its phonons are strongly damped. Heat then also shifts their frequencies, which is left out, and can change the value by a third or more. The widths and the four-phonon share may be too high, and the conductivity too low, since the crystal has stiff bonds, with phonons up to 3804 cm⁻¹, and where such bonds swing, as in a molecular ion, this method can overstate four-phonon scattering. Hydrogen's zero-point motion is large, and its effect on the force constants is left out. In our test, r²SCAN gave LiH 1.5 times its measured conductivity, and NaH 3 times a pressed pellet's.", "A separate calculation of its harmonic spectrum, by frozen waves, found no imaginary mode at its own wavevectors."]}, "run_times": {"this_property": ["Drawing of randomly displaced supercells: 9 s on 4 vCPUs (AMD EPYC).", "r²SCAN single point, 74 runs: from 13 s (180 atoms, 2 k-points) to 2.4 min (300 atoms, 4 k-points) on 16 vCPUs, summing to 59 min.", "r²SCAN DFPT permittivity and Born charges with their ground state (60 atoms, 18 k-points, further k-points of its own for the field's response): 40 s on 16 vCPUs (Intel Xeon).", "phono3py and FourPhonon, phonon Boltzmann transport with three-phonon scattering and randomly sampled four-phonon processes, after a fit of force constants to given forces (60 atoms, 45 three-phonon q-points): 24 min on 32 vCPUs (AMD EPYC).", "Together these used 29 vCPU-hours."]}}